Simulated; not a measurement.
{"film": "Rh", "face": "Rh(111)", "precursor": "Rh(CH2CHCHCH2)Cp", "co_reactants": ["NH3", "H2"], "abbreviations": {"CpH": "cyclopentadiene, C5H6", "Cp": "cyclopentadienyl, C5H5"}, "about": "A calculated cycle of thermal atomic layer deposition (ALD), in growth on one face of the film itself, so it says nothing of nucleation on another material. Its values are calculated, and use a measurement only where they say so. The precursor and the process may never have been tried, and volatility wasn't calculated. * marks an adsorbed species, (g) a gas and (s) a solid. Formulas show which atoms are joined, and no multiple bonds.", "caveat": "In rev-vdW-DF2's tests of this slab with Cl, CO and an adatom, a finer k-mesh than the energies' moved an energy of adsorption by up to 0.01 eV (0.6%), a wider cell (where the site was the same) by 0.04 eV (2.1%), and more held layers by 0.06 eV (3.0%), where the percentages are of those energies' mean size. The clean slab has no moment in rev-vdW-DF2, but r²SCAN+rVV10 has a magnetic state that is 3 meV an atom lower, which isn't used.", "series": ["Thermal ALD on Rh(111) with NH3 and then H2, in which the metal's precursor changes", "Thermal ALD on Rh(111) from Rh(CH2CHCHCH2)Cp, in which the co-reactant changes", "Thermal ALD from Rh(CH2CHCHCH2)Cp and NH3 and then H2, in which the film or its face changes"], "conditions": "Rh(CH2CHCHCH2)Cp at 10 Pa for 2 s, then NH3 at 100 Pa for 10 s, then H2 at 100 Pa for 10 s, each followed by 5 s in vacuum.", "method": {"slab": "The slab was cut from the crystal at rev-vdW-DF2's lattice (a = 3.811 Å), and is 6.6 Å thick, with its lowest 50% of atoms held.", "dft": "Plane-wave PAW DFT in our DFT code. Each adsorbed fragment and each step was calculated alone on a slab about 11 to 14 Å wide. Learned potentials proposed poses and paths, and rev-vdW-DF2 gave the structures and the adsorbates' harmonic vibrations. r²SCAN+rVV10, optB88-vdW and RPBE are single points on those. optB88-vdW is close kin to rev-vdW-DF2, so their agreement shows little. RPBE has no dispersion, and can leave a molecule unbound on those structures, which acts as a false barrier to its landing, so its kinetics means little for bulky precursors.", "network": "The steps were listed by rule: the loss of each ligand, the scissions of small fragments, chosen transfers of H and of ligands, and the ways to volatile products. A step outside that list may be faster. A metal complex or silane that any of our cycles doses is taken only in the pose in which it lands, even where a step makes it on the face. Some have a form that is lower by 0.2 to about 2 eV, so such a step can be far too slow. A larger ligand breaks down only by the one or two routes that a rough search with the learned potential PET-MAD found easiest, and takes H in one order. That choice matters: for one Ru precursor, adding other cycles' carbon fragments cut the growth 7 to 600 times, and the precursor's own deposition thousands of times.", "rates": "Harmonic transition-state theory, on the adsorbates' own modes less a saddle's lowest, with those under 50 cm⁻¹ raised to that, and ideal gases with their full entropy. There's no tunnelling, and equivalent paths count once. Diffusion and a molecule's landing in its adsorbed state are assumed to have no barrier. An atom joins or leaves a solid, with no barrier, as a bare adatom. On a flat face a lone one usually lies well above the solid, so the last ligand may leave more easily at a real step or island. A metal atom can also do so with one of the face's O, as at a kink, and in a further run with one halogen. Either can give etching, which may or may not be real. Where DFT's layers of a compound film's own elements, or of Al or Zn, gather into islands, atoms also pass straight between those and the solids, which can speed etching as well as growth, though a step's values are a lone adatom's. Other atoms first have to leave theirs.", "simulation": "Our own mean-field rate equations, with 15 sites a nm² and nothing fitted to measurements, ran from the clean face for up to 100 cycles. Residues can go on building up for thousands, so even a growth that isn't marked as still changing may later fall, or stop. By-products never return, one with a metal, Si or B but no C or H leaves no faster than its vapour pressure in that functional allows (where it isn't also a reactant, and the calculated solids and 100 Pa of O2 can make it up; RPBE's is often many powers of ten above the others', and can give false etching), and the face keeps its structure. In a cycle, residues stay on top and block the face, and a solid that their chemical potentials favour is only noted. The precursor was also run by itself, on the steps that all its cycles on this face share, and once more with its metal's carbides, nitrides, oxides and phosphides free to grow and one atomic layer of the film within reach. Any carbon of its own can also become graphite, with no barrier, in a third such run, and in no other. In those three its own O, and its N except on a nitride, are crowded as its other fragments are. No other solid has a surface of its own, so the model can miss the growth of an oxide that ends a real window. The cycles ended sooner only where they repeated exactly, or were very slow to integrate. Any others are marked as still changing if their deposit varied by over 5% plus 0.005 atoms a nm² in the last 30, unless they swing. A swing's mean can depend on the time steps. Bare foreign adatoms that are under 1e-20 a site name no solid, unless the face also holds islands of them, or bare carbon chains.", "crowding": "A fragment's binding weakens as in DFT's layers of it, or of one with the same two or more atoms other than H, and steeply beyond the densest, which a small cell can make too sharp for a large ligand. Any other, and NH3, is raised by the layer's spreading pressure times its van der Waals footprint, and if it's volatile by at most its binding. Any attraction in DFT's layers is left out, unless single atoms gather into islands. A gas with a calculated vapour pressure counts as volatile above 1e-4 Pa, a sharp switch that can itself start or stop the growth. Only this cycle's own layers lend their curves, so another cycle on this face may crowd the same fragment differently. A molecule that may lie on top of the layer takes almost no room, so one that evaporates slowly can pile up past a layer. A metal complex's saddle is raised as its reactants are, and any other by the mean of its two sides. There are no hydrogen bonds between unlike species, so NH3 and H2O are hindered too much. In 5678 of our rev-vdW-DF2 calculations of a fragment or a saddle in a layer of another, made after this rule was chosen, the mean rise was 0.52 eV, and 0.80 eV by this rule, whose mean error was 0.50 eV (77% of the rises' mean size). 40% of those layers were of O, CO, Cl or F, and 75% on pure metals. A full layer can jam, since a step's products need their whole size in it, which can give a false lack of growth. Growth can be very sensitive to those sizes: making one residue 7% smaller cut one cycle's a hundredfold, and giving fragments that differ only in H their own sizes, in place of one, moved some onsets by over 200 K, in several functionals alike. The model also assumes that H crowds only H, that bare metal atoms crowd only each other, that a co-reactant's own O, N, halogen, Si, B, Al or Zn species crowd only each other (but for O beside a halide or oxide precursor), and that all the rest crowd each other. In DFT's layers those groups do crowd each other. The assumption stands in for a real layer's defects and for reactions on top of it, so the groups' amounts can add up to more than a real face holds. One further run has a single group. Where a layer was calculated in two cells, and its lone fragment binds more strongly in the wider one than in the narrower, that gain counts as part of the crowding here, also for the fragments that take its curve, and so isn't in the printed steps."}, "checks_against_measurements": ["This model missed our pass mark against published processes (70% of each outcome right, and temperatures within 50 K, better than guessing their median and 75% in order). So did an earlier version, whose cases guided its changes. It ran at its own doses, on flat faces, and is fitted to no case, but wasn't built blind to any. Growth counted, self-limited or not, at any temperature that the paper tried, unless one foreign solid stayed favoured. The figures are rev-vdW-DF2's. Its new cases are too few for a pass. Of 6 processes that grew the metal, it grew it in 3, but all of those are just old cases with one more dose. In 6 that grew an oxide or a nitride, it grew no metal, but nothing else either. For 7 precursors, its temperatures of decomposition were a mean 219 K from the published ones (42% of the absolute temperature; +162 K with its sign), or 120 K (23%; +40 K) if their carbon can become graphite, against 85 K for guessing their median. Many of the published ones are only upper bounds, and one is disputed. On the old cases, which are no test of the changes, it grew the metal in 19 of the 24 that did (RPBE in 4, and rev-vdW-DF2 in 2 if every adsorbate crowds every other), and wrongly in 3 of the 11 that didn't. It was off by 78 K (16%; +58 K) in 18 lowest reported temperatures of growth, against 47 K for guessing, and by 267 K (50%; +255 K) in 8 of decomposition, or 126 K (24%; +37 K) with graphite, against 86 K. Temperatures outside 50 to 650 °C count as those ends, and without graphite 9 of the 15 precursors didn't decompose below 650 °C. Most of the processes that grew the metal burn the ligands of Ru, Rh or Ir, and none confirms the model's growth from a chloride, or of a silicide or an aluminide.", "Against the tabulated enthalpies of 26 whole reactions of 12 precursors (halides, carbonyls and RuO₄), for each molecule of precursor, the mean absolute error was 1.57 eV (47% of the mean size) in rev-vdW-DF2, 1.59 (47%) in r²SCAN+rVV10, 1.94 (57%) in optB88-vdW and 1.76 (52%) in RPBE. Every one was too far uphill in every method, so the methods' spread doesn't show this error. VASP repeated three of them in all but RPBE, and was a further 0.05 to 0.36 eV uphill (2% to 13% of the error). In rev-vdW-DF2, 93 differences between them of over 0.3 eV (5.1 on average) were 15% off, and 95% had the right sign. So rev-vdW-DF2 missed our pass mark (0.5 eV and 15%). For 3 that burn two precursors' ligands, the mean absolute error was 5.53 eV (8.9% of the mean size) in rev-vdW-DF2, 4.46 (7.1%) in r²SCAN+rVV10, 5.67 (9.1%) in optB88-vdW and 4.88 (7.8%) in RPBE. So rev-vdW-DF2 missed our pass mark (the same).", "Against 15 barriers of small molecules on Ru, Rh, Ir and NiAl, derived from measurements (three are those of functionals that match molecular beams, one of them RPBE), the mean absolute error was 0.41 eV (46% of the mean size) in rev-vdW-DF2, 0.50 (55%) in r²SCAN+rVV10, 0.35 (39%) in optB88-vdW and 0.16 (18%) in RPBE. On average rev-vdW-DF2 put the 7 from the gas 0.56 eV (77%) too low, the 5 splittings on the surface 0.29 eV (31%) too low and the 3 recombinations 0.28 eV (22%) too high. In rev-vdW-DF2, 29 differences between them of over 0.2 eV (0.87 on average) were 58% off, and 86% had the right sign. So rev-vdW-DF2 missed our pass mark (0.2 eV and 25%, with differences under 50% off and 85% right in sign). RPBE met it. Trends between faces are barely tested. No measured case had a halogen, a precursor or a large ligand, or was on Mo or a silicide.", "Against 9 binding energies of H, O and small molecules on Ru, Rh and Ir, derived from measurements, the mean absolute error was 0.33 eV (29% of the mean size) in rev-vdW-DF2, 0.49 (43%) in r²SCAN+rVV10, 0.33 (29%) in optB88-vdW and 0.29 (25%) in RPBE. In rev-vdW-DF2, all of them were too strong. RPBE's error is mostly that of NH₃ and two alkanes, which it binds too weakly or not at all. In rev-vdW-DF2, 7 differences between them of over 0.2 eV (0.61 on average) were 25% off, and 100% had the right sign. So rev-vdW-DF2 missed our pass mark (0.2 eV and 25%, with differences under 50% off and 85% right in sign). Trends between faces are barely tested. No measured case had a halogen, a precursor or a large ligand, or was on Mo or a compound."], "this_network": {"fragments": 72, "steps": {"with a saddle": 102, "with an estimated top": 1}, "layers": 14}, "how_steps_are_given": "Each functional's list is the reaction energy and the barrier (electronic, in eV), and log10 of the rate constant per second at 200, 300 and 400 °C. All are for the bare face, and count from reactants that lie apart, so crowding changes them. A rate is the constant times each reactant's coverage, and a landing's is for one site at its dose's pressure. The bonds and the prefactor are rev-vdW-DF2's, and the prefactor goes with the electronic barrier at 300 °C. The lists of fastest steps rank only scissions, chosen transfers and desorption, and not additions or most other reverse steps, which may be faster.", "cycle": {"simulation": "rev-vdW-DF2's at 350 °C", "outcome": "self-limited growth", "its last cycle's balance for each Rh atom, to two figures, without traces but with side reactions, which an endless supply of gas can make huge": "Rh(CH2CHCHCH2)Cp(g) + 9 H2(g) + 1.1 NH3(g) → Rh(s) + 0.12 CpH(g) + 0.14 C2H4(g) + 0.43 HCN(g) + 0.31 N2(g) + 7.6 CH4(g)", "route": "One closed route along that cycle's net flows, for one unit of Rh. Others run beside it, so its net reaction needn't be the balance. On balance this route takes up no NH3.", "net": {"reaction": "Rh(CH2CHCHCH2)Cp(g) + 25/2 H2(g) → Rh(s) + 9 CH4(g)", "electronic energy, and free energy at 200, 300 and 400 °C with each gas at 1 bar, in eV": {"rev-vdW-DF2": [-10.9, -6.87, -6.43, -5.95], "r²SCAN+rVV10": [-12.12, -8.1, -7.65, -7.17], "optB88-vdW": [-10.9, -6.88, -6.43, -5.95], "RPBE": [-11.78, -7.75, -7.31, -6.83]}, "agreement": "The functionals agree on the sign at 300 °C, where they differ by up to 1.22 eV, or 18% of its mean size.", "by_other_methods": {"about": "Enthalpy at 298 K, partly from measurement. The gases and the solid's free atoms are in each method, in Gaussians, with rev-vdW-DF2's vibrations. The atoms condense by their elements' measured enthalpies of sublimation (CRC Handbook, 2000), and a compound forms from its elements in rev-vdW-DF2. It has no spin–orbit coupling, whose lowering of a heavy atom would put deposition further downhill. No rate or simulation uses it. Against the tabulated enthalpies of 12 reductions of gaseous halides and oxides by H₂, the mean absolute error was 0.46 eV (20% of the mean size) in ωB97M-V, 0.55 (23%) in ωB97M(2) and 0.35 (15%) in CCSD(T). So ωB97M-V missed our pass mark (0.5 eV and 15%). On the 26 reactions by which the slabs' methods were checked, the mean absolute error was 0.72 eV (21% of the mean size) in ωB97M-V, 0.85 (25%) in ωB97M(2) and 0.32 (9.4%) in CCSD(T). On the 3 that burn ligands, the mean absolute error was 1.68 eV (2.7% of the mean size) in ωB97M-V, 1.68 (2.7%) in ωB97M(2) and 0.32 (2.1%) in CCSD(T) (on the 1 that gave a value). No scored case had Rh or Ir.", "enthalpy_at_25_°C_eV": {"CCSD(T)": -9.66, "ωB97M-V": -10.45, "ωB97M(2)": -9.74}}}, "doses": [{"dose": "Rh(CH2CHCHCH2)Cp", "sum": "Rh(CH2CHCHCH2)Cp(g) → Rh(s) + CCHCHCHC* + CCHCHC* + 3 H2(g)", "steps": [{"step": "Rh(CH2CHCHCH2)Cp(g) → Rh(CH2CHCHCH2)(Cp)*", "rev-vdW-DF2": [-2.83, 0.0, 3.7, 3.7, 3.7], "r²SCAN+rVV10": [-3.29, 0.0, 3.7, 3.7, 3.7], "optB88-vdW": [-2.8, 0.0, 3.7, 3.7, 3.7], "RPBE": [-0.57, 0.0, 3.7, 3.7, 3.5]}, {"step": "Rh(CH2CHCHCH2)(Cp)* → Rh(CH2CHCHCH2)* + (Cp)*", "rev-vdW-DF2": [-0.59, 0.0, 12.3, 12.3, 12.3], "r²SCAN+rVV10": [-0.69, 0.0, 12.3, 12.3, 12.3], "optB88-vdW": [-0.6, 0.0, 12.5, 12.5, 12.4], "RPBE": [-0.5, 0.0, 12.6, 12.6, 12.5], "bonds_at_the_saddle": "Rh–C 2.68 Å", "log10_prefactor": 12.3}, {"step": "(Cp)* → CHCHCHCHCH*", "rev-vdW-DF2": [0.36, 1.14, 1.6, 3.6, 5.0], "r²SCAN+rVV10": [0.31, 1.17, 1.3, 3.3, 4.8], "optB88-vdW": [0.44, 1.2, 0.9, 3.0, 4.5], "RPBE": [0.47, 1.23, 0.6, 2.8, 4.3], "bonds_at_the_saddle": "C–C 1.99 Å", "log10_prefactor": 13.6}, {"step": "Rh(CH2CHCHCH2)* → Rh(CH2CHCHCH)* + H*", "rev-vdW-DF2": [-0.21, 0.44, 9.5, 10.0, 10.4], "r²SCAN+rVV10": [-0.3, 0.39, 10.0, 10.5, 10.8], "optB88-vdW": [-0.1, 0.59, 7.9, 8.7, 9.3], "RPBE": [0.11, 0.63, 7.4, 8.3, 8.9], "bonds_at_the_saddle": "C–H 1.60 Å", "log10_prefactor": 13.9}, {"step": "Rh(CH2CHCHCH)* → Rh* + CH2CHCHCH*", "rev-vdW-DF2": [0.23, 0.53, 7.6, 8.6, 9.2], "r²SCAN+rVV10": [0.28, 0.53, 7.5, 8.5, 9.2], "optB88-vdW": [0.24, 0.55, 7.3, 8.3, 9.0], "RPBE": [0.22, 0.6, 6.8, 7.9, 8.6], "bonds_at_the_saddle": "Rh–C 2.73 Å", "log10_prefactor": 13.2}, {"step": "CHCHCHCHCH* → CHCHCHCHC* + H*", "rev-vdW-DF2": [-0.25, 0.33, 10.6, 11.1, 11.4], "r²SCAN+rVV10": [-0.31, 0.31, 10.8, 11.2, 11.5], "optB88-vdW": [-0.2, 0.38, 10.0, 10.6, 11.0], "RPBE": [-0.22, 0.37, 10.2, 10.7, 11.1], "bonds_at_the_saddle": "C–H 1.57 Å", "log10_prefactor": 13.9}, {"step": "CHCHCHCHC* → CCHCHCHC* + H*", "rev-vdW-DF2": [-0.23, 0.39, 10.6, 11.1, 11.6], "r²SCAN+rVV10": [-0.3, 0.35, 11.0, 11.5, 11.9], "optB88-vdW": [-0.21, 0.42, 10.2, 10.8, 11.3], "RPBE": [-0.27, 0.37, 10.8, 11.3, 11.7], "bonds_at_the_saddle": "C–H 1.50 Å", "log10_prefactor": 14.5}, {"step": "CH2CHCHCH* → CH2CHCHC* + H*", "rev-vdW-DF2": [-0.17, 0.39, 10.1, 10.7, 11.1], "r²SCAN+rVV10": [-0.27, 0.33, 10.7, 11.2, 11.5], "optB88-vdW": [-0.09, 0.47, 9.2, 9.9, 10.4], "RPBE": [-0.13, 0.43, 9.6, 10.2, 10.7], "bonds_at_the_saddle": "C–H 1.56 Å", "log10_prefactor": 14.1}, {"step": "CH2CHCHC* → CHCHCHC* + H*", "rev-vdW-DF2": [-0.03, 0.61, 7.8, 8.7, 9.3], "r²SCAN+rVV10": [-0.11, 0.59, 8.1, 8.9, 9.5], "optB88-vdW": [0.13, 0.73, 6.5, 7.6, 8.4], "RPBE": [0.15, 0.76, 6.3, 7.4, 8.2], "bonds_at_the_saddle": "C–H 1.62 Å", "log10_prefactor": 14.1}, {"step": "CHCHCHC* → CCHCHC* + H*", "rev-vdW-DF2": [-0.25, 0.33, 10.8, 11.2, 11.5], "r²SCAN+rVV10": [-0.31, 0.3, 11.0, 11.4, 11.7], "optB88-vdW": [-0.21, 0.38, 10.2, 10.7, 11.1], "RPBE": [-0.23, 0.36, 10.4, 10.9, 11.3], "bonds_at_the_saddle": "C–H 1.57 Å", "log10_prefactor": 14.1}, {"step": "2 H* → H2*, with no saddle by assumption", "times": "3", "note": "Many starts of H2* fell apart as they relaxed on the learned potential PET-MAD, so the simulation lets it split and rejoin with no saddle, beside any path that has one. DFT didn't test that.", "reaction_energy_eV": {"rev-vdW-DF2": 0.57, "r²SCAN+rVV10": 0.62, "optB88-vdW": 0.53, "RPBE": 0.53}}, {"step": "H2* → H2(g)", "times": "3", "rev-vdW-DF2": [0.47, 0.47, 9.4, 10.2, 10.7], "r²SCAN+rVV10": [0.65, 0.65, 7.4, 8.6, 9.3], "optB88-vdW": [0.39, 0.39, 10.3, 10.9, 11.3], "RPBE": [0.22, 0.22, 12.0, 12.3, 12.6], "log10_prefactor": 14.3}, {"step": "Rh* → Rh(s)", "reaction_energy_eV": {"rev-vdW-DF2": -1.55, "r²SCAN+rVV10": -1.62, "optB88-vdW": -1.47, "RPBE": -1.36}}]}, {"dose": "H2", "sum": "CCHCHCHC* + CCHCHC* + 31/2 H2(g) → 9 CH4(g)", "steps": [{"step": "H2(g) → H2*", "times": "31/2", "rev-vdW-DF2": [-0.47, 0.0, 5.8, 5.7, 5.7], "r²SCAN+rVV10": [-0.65, 0.0, 5.8, 5.7, 5.7], "optB88-vdW": [-0.39, 0.0, 5.8, 5.7, 5.7], "RPBE": [-0.22, 0.0, 5.8, 5.7, 5.7]}, {"step": "H2* → 2 H*", "times": "31/2", "rev-vdW-DF2": [-0.57, 0.02, 13.0, 13.1, 13.1], "r²SCAN+rVV10": [-0.62, 0.01, 13.0, 13.1, 13.1], "optB88-vdW": [-0.53, 0.04, 13.0, 13.1, 13.1], "RPBE": [-0.53, 0.03, 13.0, 13.1, 13.1], "bonds_at_the_saddle": "H–H 1.17 Å", "log10_prefactor": 13.3}, {"step": "CCHCHCHC* + H* → CHCHCHCHC*", "rev-vdW-DF2": [0.23, 0.62, 6.4, 7.6, 8.4], "r²SCAN+rVV10": [0.3, 0.65, 6.1, 7.3, 8.2], "optB88-vdW": [0.21, 0.63, 6.3, 7.5, 8.3], "RPBE": [0.27, 0.64, 6.2, 7.4, 8.3], "bonds_at_the_saddle": "C–H 1.50 Å", "log10_prefactor": 13.0}, {"step": "CHCHCHCHC* → CHCHCHC* + CH*", "rev-vdW-DF2": [0.06, 1.15, 1.6, 3.7, 5.1], "r²SCAN+rVV10": [-0.03, 1.19, 1.2, 3.3, 4.8], "optB88-vdW": [0.15, 1.14, 1.7, 3.7, 5.2], "RPBE": [0.12, 1.09, 2.3, 4.2, 5.6], "bonds_at_the_saddle": "C–C 1.96 Å", "log10_prefactor": 13.8}, {"step": "CCHCHC* + H* → CHCHCHC*", "rev-vdW-DF2": [0.25, 0.58, 7.1, 8.2, 9.0], "r²SCAN+rVV10": [0.31, 0.62, 6.7, 7.8, 8.7], "optB88-vdW": [0.21, 0.58, 7.0, 8.1, 8.9], "RPBE": [0.23, 0.59, 7.0, 8.1, 8.9], "bonds_at_the_saddle": "C–H 1.57 Å", "log10_prefactor": 13.3}, {"step": "CHCHCHC* → CHCHC* + CH*", "times": "2", "rev-vdW-DF2": [0.0, 0.92, 3.6, 5.3, 6.4], "r²SCAN+rVV10": [-0.09, 0.96, 3.2, 4.9, 6.1], "optB88-vdW": [0.0, 0.94, 3.4, 5.1, 6.3], "RPBE": [-0.01, 0.94, 3.5, 5.1, 6.3], "bonds_at_the_saddle": "C–C 1.94 Å", "log10_prefactor": 13.4}, {"step": "CHCHC* → CHC* + CH*", "times": "2", "rev-vdW-DF2": [-0.07, 1.14, 2.0, 4.1, 5.5], "r²SCAN+rVV10": [-0.16, 1.19, 1.5, 3.6, 5.1], "optB88-vdW": [0.0, 1.17, 1.7, 3.8, 5.2], "RPBE": [-0.01, 1.18, 1.6, 3.7, 5.2], "bonds_at_the_saddle": "C–C 2.00 Å", "log10_prefactor": 14.1}, {"step": "CHC* + H* → C2H2*", "times": "2", "rev-vdW-DF2": [-0.27, 0.7, 6.0, 7.3, 8.3], "r²SCAN+rVV10": [-0.17, 0.75, 5.4, 6.8, 7.8], "optB88-vdW": [-0.4, 0.7, 6.0, 7.3, 8.3], "RPBE": [-0.39, 0.7, 6.0, 7.3, 8.2], "bonds_at_the_saddle": "C–H 1.61 Å", "log10_prefactor": 13.5}, {"step": "C2H2* → 2 CH*", "times": "2", "rev-vdW-DF2": [-0.46, 0.68, 6.0, 7.1, 8.0], "r²SCAN+rVV10": [-0.57, 0.65, 6.3, 7.4, 8.2], "optB88-vdW": [-0.4, 0.73, 5.4, 6.7, 7.6], "RPBE": [-0.4, 0.72, 5.5, 6.8, 7.7], "bonds_at_the_saddle": "C–C 2.31 Å", "log10_prefactor": 13.1}, {"step": "CH* + H* → CH2*", "times": "9", "rev-vdW-DF2": [0.59, 0.64, 6.3, 7.5, 8.4], "r²SCAN+rVV10": [0.65, 0.69, 5.7, 7.1, 8.0], "optB88-vdW": [0.56, 0.64, 6.3, 7.6, 8.4], "RPBE": [0.55, 0.62, 6.6, 7.8, 8.6], "bonds_at_the_saddle": "C–H 1.44 Å", "log10_prefactor": 13.2}, {"step": "CH2* + H* → CH3*", "times": "9", "rev-vdW-DF2": [0.18, 0.59, 6.7, 7.9, 8.7], "r²SCAN+rVV10": [0.23, 0.64, 6.1, 7.4, 8.3], "optB88-vdW": [0.12, 0.58, 6.8, 7.9, 8.8], "RPBE": [0.14, 0.58, 6.8, 7.9, 8.8], "bonds_at_the_saddle": "C–H 1.58 Å", "log10_prefactor": 13.1}, {"step": "CH3* + H* → CH4*", "times": "9", "rev-vdW-DF2": [0.05, 0.67, 6.7, 8.0, 9.0], "r²SCAN+rVV10": [0.22, 0.79, 5.3, 6.9, 8.1], "optB88-vdW": [-0.15, 0.57, 7.7, 8.9, 9.8], "RPBE": [-0.47, 0.44, 9.0, 10.0, 10.7], "bonds_at_the_saddle": "C–H 1.55 Å", "log10_prefactor": 13.9}, {"step": "CH4* → CH4(g)", "times": "9", "rev-vdW-DF2": [0.14, 0.14, 11.2, 11.3, 11.3], "r²SCAN+rVV10": [0.21, 0.21, 10.6, 10.8, 10.9], "optB88-vdW": [0.19, 0.19, 10.8, 10.9, 11.0], "RPBE": [-0.11, 0.0, 13.0, 13.1, 13.1], "log10_prefactor": 12.6}]}]}, "competing_reactions": {"fastest_steps_of_each_reactant_and_ligand": {"Rh(CH2CHCHCH2)(Cp)*": [{"step": "Rh(CH2CHCHCH2)(Cp)* → Rh(CH2CHCHCH2)* + (Cp)*", "values": "as above"}, {"step": "Rh(CH2CHCHCH2)(Cp)* → Rh(cyclo[CCHCHCHCH])(CH2CHCHCH2)* + H*", "rev-vdW-DF2": [-0.86, 0.54, 8.0, 8.8, 9.4], "r²SCAN+rVV10": [-1.03, 0.54, 7.9, 8.8, 9.3], "optB88-vdW": [-0.76, 0.58, 7.6, 8.4, 9.1], "RPBE": [-0.59, 0.69, 6.4, 7.4, 8.2], "bonds_at_the_saddle": "C–H 1.60 Å", "log10_prefactor": 13.5}, {"step": "Rh(CH2CHCHCH2)(Cp)* → Rh(CH2CHCHCH)(Cp)* + H*", "note": "Its top is the highest of several saddles.", "rev-vdW-DF2": [-0.66, 0.63, 7.7, 8.6, 9.2], "r²SCAN+rVV10": [-0.72, 0.57, 8.3, 9.0, 9.6], "optB88-vdW": [-0.61, 0.76, 6.3, 7.4, 8.1], "RPBE": [-0.7, 0.95, 4.3, 5.7, 6.7], "bonds_at_the_saddle": "C–H 1.59 Å", "log10_prefactor": 14.1}, {"step": "Rh(CH2CHCHCH2)(Cp)* → Rh(CH2CHCHCH2)Cp(g)", "rev-vdW-DF2": [2.83, 2.83, -12.5, -7.3, -3.7], "r²SCAN+rVV10": [3.29, 3.29, -17.4, -11.3, -7.1], "optB88-vdW": [2.8, 2.8, -12.2, -7.0, -3.4], "RPBE": [0.57, 0.57, 11.6, 12.6, 13.1], "log10_prefactor": 17.6}], "NH3*": [{"step": "NH3* → NH3(g)", "rev-vdW-DF2": [1.14, 1.14, 4.3, 6.2, 7.5], "r²SCAN+rVV10": [1.26, 1.26, 3.0, 5.1, 6.5], "optB88-vdW": [1.13, 1.13, 4.4, 6.2, 7.5], "RPBE": [0.59, 0.59, 10.1, 11.0, 11.6], "log10_prefactor": 16.2}, {"step": "NH3* + NH* → 2 NH2*", "rev-vdW-DF2": [0.42, 1.15, 1.4, 3.3, 4.6], "r²SCAN+rVV10": [0.39, 1.19, 1.0, 2.9, 4.3], "optB88-vdW": [0.41, 1.15, 1.4, 3.3, 4.6], "RPBE": [0.48, 1.18, 1.1, 3.1, 4.4], "bonds_at_the_saddle": "N–H 1.21 Å, H–N 1.38 Å", "log10_prefactor": 13.4}, {"step": "NH3* + N* → NH2* + NH*", "rev-vdW-DF2": [0.05, 1.18, 1.1, 3.0, 4.3], "r²SCAN+rVV10": [0.06, 1.26, 0.1, 2.2, 3.7], "optB88-vdW": [0.04, 1.16, 1.2, 3.1, 4.4], "RPBE": [0.16, 1.21, 0.7, 2.6, 4.0], "bonds_at_the_saddle": "N–H 1.15 Å, N–H 1.61 Å", "log10_prefactor": 13.3}, {"step": "NH3* → NH2* + H*", "rev-vdW-DF2": [0.13, 1.37, -0.7, 1.6, 3.2], "r²SCAN+rVV10": [0.05, 1.38, -0.8, 1.5, 3.1], "optB88-vdW": [0.19, 1.42, -1.3, 1.1, 2.7], "RPBE": [0.29, 1.52, -2.3, 0.2, 2.0], "bonds_at_the_saddle": "N–H 1.43 Å", "log10_prefactor": 13.6}], "H2*": [{"step": "H2* → 2 H*", "values": "as above"}, {"step": "H2* → H2(g)", "values": "as above"}], "CH2CHCHCH2*": [{"step": "CH2CHCHCH2* → CH2CHCCH2* + H*", "rev-vdW-DF2": [-0.04, 0.43, 9.8, 10.3, 10.7], "r²SCAN+rVV10": [-0.06, 0.43, 9.8, 10.3, 10.7], "optB88-vdW": [0.06, 0.53, 8.7, 9.5, 10.0], "RPBE": [0.1, 0.58, 8.2, 9.0, 9.6], "bonds_at_the_saddle": "C–H 1.61 Å", "log10_prefactor": 14.1}, {"step": "CH2CHCHCH2* → CH2CHCHCH* + H*", "rev-vdW-DF2": [-0.11, 0.5, 8.8, 9.5, 10.0], "r²SCAN+rVV10": [-0.14, 0.5, 8.7, 9.4, 9.9], "optB88-vdW": [-0.01, 0.6, 7.7, 8.6, 9.2], "RPBE": [0.05, 0.65, 7.2, 8.1, 8.8], "bonds_at_the_saddle": "C–H 1.59 Å", "log10_prefactor": 13.8}, {"step": "CH2CHCHCH2* → CH2CHCHCH2(g)", "rev-vdW-DF2": [2.32, 2.32, -6.1, -2.0, 1.0], "r²SCAN+rVV10": [2.73, 2.73, -10.5, -5.5, -2.1], "optB88-vdW": [2.23, 2.23, -5.2, -1.1, 1.7], "RPBE": [0.99, 0.99, 8.0, 9.7, 10.9], "log10_prefactor": 18.4}], "(Cp)*": [{"step": "(Cp)* → cyclo[CCHCHCHCH]* + H*", "rev-vdW-DF2": [0.69, 1.13, 2.8, 4.7, 6.0], "r²SCAN+rVV10": [0.66, 1.16, 2.6, 4.5, 5.9], "optB88-vdW": [0.74, 1.19, 2.3, 4.2, 5.6], "RPBE": [0.74, 1.19, 2.3, 4.2, 5.6], "bonds_at_the_saddle": "C–H 1.71 Å", "log10_prefactor": 14.7}, {"step": "(Cp)* → CHCHCHCHCH*", "values": "as above"}]}, "the_precursor_alone": {"about": "One dose and purge of the precursor on the clean face at 400 °C, in rev-vdW-DF2's simulation.", "gases_given_off_less_taken_up_per_nm2": {"H2(g)": 5.2, "Rh(CH2CHCHCH2)Cp(g)": -1.8, "CpH(g)": 0.04, "CH2CHCHCH2(g)": 0.021}, "left_on_each_nm2": {"CCHCHCHC*": 1.8, "CCHCHC*": 1.7}, "one_of_its_routes": "Rh(CH2CHCHCH2)Cp(g) → Rh(s) + CCHCHCHC* + CCHCHC* + 3 H2(g)", "steps": [{"step": "Rh(CH2CHCHCH2)Cp(g) → Rh(CH2CHCHCH2)(Cp)*", "values": "as above"}, {"step": "Rh(CH2CHCHCH2)(Cp)* → Rh(CH2CHCHCH2)* + (Cp)*", "values": "as above"}, {"step": "(Cp)* → CHCHCHCHCH*", "values": "as above"}, {"step": "Rh(CH2CHCHCH2)* → Rh(CH2CHCHCH)* + H*", "values": "as above"}, {"step": "Rh(CH2CHCHCH)* → Rh* + CH2CHCHCH*", "values": "as above"}, {"step": "CHCHCHCHCH* → CHCHCHCHC* + H*", "values": "as above"}, {"step": "CHCHCHCHC* → CCHCHCHC* + H*", "values": "as above"}, {"step": "CH2CHCHCH* → CH2CHCHC* + H*", "values": "as above"}, {"step": "CH2CHCHC* → CHCHCHC* + H*", "values": "as above"}, {"step": "CHCHCHC* → CCHCHC* + H*", "values": "as above"}, {"step": "2 H* → H2*, with no saddle by assumption", "times": "3", "values": "as above"}, {"step": "H2* → H2(g)", "times": "3", "values": "as above"}, {"step": "Rh* → Rh(s)", "values": "as above"}]}, "by_thermodynamics": {"about": "Each reactant's most favourable overall reaction by itself or with the film, whatever its rate, among the calculated solids and this network's gases, by rev-vdW-DF2's free energy at 300 °C.", "Rh(CH2CHCHCH2)Cp": {"reaction": "Rh(CH2CHCHCH2)Cp(g) → Rh(s) + 25/4 C(s) + 11/4 CH4(g)", "electronic energy, and free energy at 200, 300 and 400 °C with each gas at 1 bar, in eV": {"rev-vdW-DF2": [-4.74, -5.7, -5.88, -6.05], "r²SCAN+rVV10": [-4.87, -5.83, -6.01, -6.18], "optB88-vdW": [-4.88, -5.84, -6.02, -6.19], "RPBE": [-3.77, -4.73, -4.91, -5.08]}, "agreement": "The functionals agree on the sign at 300 °C, where they differ by up to 1.11 eV, or 19% of its mean size."}, "NH3": {"reaction": "NH3(g) → 3/2 H2(g) + 1/2 N2(g)", "electronic energy, and free energy at 200, 300 and 400 °C with each gas at 1 bar, in eV": {"rev-vdW-DF2": [0.84, -0.01, -0.12, -0.24], "r²SCAN+rVV10": [0.99, 0.14, 0.03, -0.09], "optB88-vdW": [0.77, -0.08, -0.19, -0.31], "RPBE": [0.8, -0.05, -0.16, -0.28]}, "agreement": "The functionals disagree on the sign at 300 °C, where they differ by up to 0.22 eV, or 176% of its mean size."}, "H2": "none"}, "decomposition_in_the_gas": {"method": "Single points in Gaussian bases in our DFT code, on PBE0-D3(BJ) structures, for the single steps that a search with the learned potential OrbMol-v2 found likeliest. Saddles have transition-state theory's rates, and bonds that break without one a ceiling, from rejoining at every collision. The rates are for 10 Pa of the vapour in 100 Pa of N2, and are forward ones alone, so less is lost where the products rejoin. Surfaces, chains and routes of several steps aren't counted, and can be far faster. Against 5 measured rates of silanes' and aluminium alkyls' eliminations at high pressure, the rates were off by a mean factor of 18.1 in ωB97M-V, 19.8 in PBE0-D3(BJ) and 86.0 in r²SCAN-D4. As free-energy barriers, in ωB97M-V, 8 differences between them of over 0.2 eV (0.68 on average) were 29% off, and 100% had the right sign. So ωB97M-V missed our pass mark (tenfold, with differences under 50% off and 85% right in sign). No transition metal's rate was checked, nor the slowing at low pressure. These rates aren't in the simulation.", "Rh(CH2CHCHCH2)Cp": {"fastest_at_400_°C": "Rh(CH2CHCHCH2)Cp → RhCp + CH2CHCHCH2", "doubts": ["Some of these results are doubtful; see the notes after them."], "log10 of a ceiling on the calculated channels' forward rate per second at 200, 300 and 400 °C": {"ωB97M-V": [-13.3, -7.4, -3.3], "PBE0-D3(BJ)": [-15.5, -9.2, -4.9], "r²SCAN-D4": [-17.8, -11.2, -6.5], "ωB97M(2)": [-20.0, -13.0, -8.1], "CCSD(T)": [-18.4, -11.7, -6.9]}, "notes_on_the_results": {"doubts": ["The fastest channel, Rh(CH2CHCHCH2)Cp → RhCp + CH2CHCHCH2, needs a change of spin, so its real rate may be lower by many powers of ten.", "ωB97M-V's energy of Rh(CH2CHCHCH2)Cp → RhCp + CH2CHCHCH2 is 47 kJ/mol below CCSD(T)'s 361 (both electronic), so the main value is unsure."]}}, "NH3": {"fastest_at_400_°C": "NH3 → NH2 + H", "log10 of a ceiling on the calculated channels' forward rate per second at 200, 300 and 400 °C": {"ωB97M-V": [-38.2, -29.6, -23.6], "PBE0-D3(BJ)": [-36.8, -28.6, -22.7], "r²SCAN-D4": [-36.3, -28.1, -22.3], "ωB97M(2)": [-38.4, -29.8, -23.8], "CCSD(T)": [-37.9, -29.4, -23.5]}}, "H2": {"fastest_at_400_°C": "H2 → 2 H", "log10 of a ceiling on the calculated channels' forward rate per second at 200, 300 and 400 °C": {"ωB97M-V": [-39.8, -31.6, -25.8], "PBE0-D3(BJ)": [-38.0, -30.1, -24.5], "r²SCAN-D4": [-39.4, -31.3, -25.6], "ωB97M(2)": [-39.8, -31.6, -25.8], "CCSD(T)": [-40.2, -31.9, -26.1]}}}}, "simulated_growth": {"about": "Simulated every 25 °C. Growth is the metal's atoms a nm² in the last cycle, and counts from 0.15. It's unlimited, as in chemical vapour deposition, if it's over 30 or if a dose of the precursor by itself still deposits over a quarter as much after 200 to 1,900 s of it, on the shared steps, which lack any traps or routes that this cycle's add. That deposit may then still be changing, by tenfold or more. What one reactant deposits otherwise is named at about that share, and etching is a net loss of the metal. Such rates assume an endless supply of gas. Self-limited growth needn't be saturated, since the cycle may clear the residues that stop a reactant by itself. A window is where growth is self-limited, the metal's share of the deposit is within 9 at.% of the film's, the precursor doesn't go on depositing with its residues, and no foreign solid is named. One is named only if it's favoured at the end of every dose (in unlimited growth, of the precursor's), among the elements and the incomplete set of compounds, nearly all binary, that were calculated. The face also has to hold over one atom a nm² of each of its foreign elements, even if only in whole ligands, so a solid may be favoured within a window too. Of several, the one that gains most for each of its atoms is named, though another may be more stable. Wherever growth passed those tests as self-limited, up to five cycles were also run with the precursor's dose 100 times as long, and likewise with that of any co-reactant with Al or Zn. The precursor's part of a deposit is its metal, and that co-reactant's is all the rest. Unless that part was then under 4.5 atoms a nm², or under 7.5 times the usual growth, whole runs followed with the dose 10 and 100 times as long, and one that swings gives its mean. A rise from one length to the next is steep if each usual dose's length adds over 0.15 atoms a nm², and over a quarter of the usual growth. Growth doesn't count as self-limited where that part passes 45 atoms a nm² (80 for the precursor on a metal, with a co-reactant of Si or B, or with one of Al or Zn where the precursor alone deposits under 0.15) with or after a steep rise, even if it then levels off. Where the hundredfold dose gave under 45, but over 13.5 and over 22.5 times the usual growth, a dose 1,000 times as long was run too, which counts only if its own rise is steep. All those runs start from the clean face, which a longer dose can poison sooner, so a rise can be missed. The amounts are given up to 400 °C, and not for the further runs. All four functionals put every checked deposition from a halide, a carbonyl or RuO4 too far uphill, by about half of its enthalpy's mean size, so a lack of growth, or etching, may be false even where they agree.", "doubt": "As the precursor lands, a ligand already lets go of much of its hold on the metal, so its binding includes that, and its first barriers aren't those of the whole molecule. Whether a search finds such a form is partly chance, and can make similar precursors' binding differ by over 2 eV. The precursor's carbon has no sink in the model's main runs, so any that stays shuts the face, and limits the growth by assumption. A lack of deposition by the precursor alone, or a window's upper end, is therefore no sign that it's stable. In the other limit, if its carbon can also become graphite with no barrier, which may be too easy, the precursor alone first goes on depositing at 450 °C in rev-vdW-DF2. Only bare C atoms and chains become graphite, so any other fragments can jam the face, and delay that by over 100 K. ", "rev-vdW-DF2": {"°C": [100, 150, 200, 250, 300, 350, 400], "Rh in a cycle": [0, 0.1, 0.21, 0.69, 1.7, 1.8, 1.8], "Rh from the precursor alone, with no sink for its carbon": [0, 0, 0, 0, 0, 0, 0.0073], "Rh from the precursor alone, if its residues can form solids, and its carbon graphite, with no barrier": [0, 0, 0, 0, 0.0086, 0, 0], "still_changing_in_the_last_cycle": "50 to 75 and 150 °C", "earlier_cycles_that_did_grow_where_the_last_doesn't,_if_ten_or_more": {"50 °C": 94, "75 °C": 25, "100 °C": 18, "150 °C": 44}, "C left in broken ligands by its first dose": [12, 13, 14, 15, 15, 16, 16], "at_100_°C_where_the_cycles_give_no_growth": {"left_on_each_nm2": {"CHCHC*": 5.3, "H*": 0.15, "N*": 0.054}, "most_limiting_step": "None was confirmed. Making Rh(CH2CHCHCH2)(Cp)* → Rh(CH2CHCCH2)(Cp)* + H* ten times faster both ways raises the growth a few cycles later from 0.00068 to 0.0013, the most of 20 tried that pile up no residue, but that gain fades. Over the last 20 of 200 more cycles the mean growth is 2.6e-05 with that haste, and 2.4e-05 without. No other step was followed so long."}}, "r²SCAN+rVV10": {"°C": [100, 150, 200, 250, 300, 350, 400], "Rh in a cycle": [0, 0.59, 0.52, 2.8, 2.6, 2.2, 2.0], "Rh from the precursor alone, with no sink for its carbon": [0, 0, 0, 0, 0, 0, 0], "Rh from the precursor alone, if its residues can form solids, and its carbon graphite, with no barrier": [0, 0, 0, 0, 0.011, 0, 0], "still_changing_in_the_last_cycle": "75, 150 and 200 °C", "earlier_cycles_that_did_grow_where_the_last_doesn't,_if_ten_or_more": {"75 °C": 94}, "C left in broken ligands by its first dose": [15, 15, 15, 16, 17, 17, 18]}, "optB88-vdW": {"°C": [100, 150, 200, 250, 300, 350, 400], "Rh in a cycle": [0.11, 0.18, 0.22, 0.26, 1.6, 1.8, 1.7], "Rh from the precursor alone, with no sink for its carbon": [0.015, 0, 0, 0, 0, 0, 0.0091], "Rh from the precursor alone, if its residues can form solids, and its carbon graphite, with no barrier": [0.015, 0, 0, 0, 0.0079, 0, 0], "C left in broken ligands by its first dose": [7.2, 12, 13, 14, 14, 14, 14], "at_125_°C_where_the_cycles_give_no_growth": {"left_on_each_nm2": {"CCHCHCHC*": 2.1, "CHCHC*": 1.2, "N*": 1.1, "NH*": 0.24}}}, "RPBE": {"outcomes": {"50 to 75 °C": "self-limited growth", "100 to 300 °C": "no growth of Rh, with solid C favoured", "325 to 425 °C": "self-limited growth, with solid C favoured", "450 to 650 °C": "self-limited growth"}, "°C": [100, 150, 200, 250, 300, 350, 400], "Rh in a cycle": [0, 0.0068, 0, 0.018, 0.14, 0.41, 0.53], "Rh from the precursor alone, with no sink for its carbon": [0, 0, 0, 0, 0, 0, 0], "Rh from the precursor alone, if its residues can form solids, and its carbon graphite, with no barrier": [0, 0, 0, 0.0086, 0, 0.059, 1.7], "still_changing_in_the_last_cycle": "75 to 100 °C", "earlier_cycles_that_did_grow_where_the_last_doesn't,_if_ten_or_more": {"100 °C": 24, "300 °C": 10}, "C left in broken ligands by its first dose": [4.3, 8.5, 9.8, 11, 10, 8.9, 7.5]}, "rev-vdW-DF2, if every adsorbate crowds every other": {"50 to 125 °C": "self-limited growth", "150 °C": "no growth of Rh", "175 °C": "no growth of Rh, with solid C favoured", "200 to 300 °C": "self-limited growth, with solid C favoured", "325 to 575 °C": "self-limited growth", "600 to 650 °C": "unlimited growth, with solid C favoured"}}, "one_simulated_cycle": {"about": "Cycle 3 of rev-vdW-DF2's simulation at 350 °C, on each nm². Only the largest amounts are given.", "doses": [{"dose": "Rh(CH2CHCHCH2)Cp", "gases_given_off_less_taken_up": {"H2(g)": 5.2, "Rh(CH2CHCHCH2)Cp(g)": -1.8, "CpH(g)": 0.16, "CH2CHCHCH2(g)": 0.018}, "left_after_its_purge": {"CCHCHC*": 1.8, "CCHCHCHC*": 1.6, "N*": 1.3}}, {"dose": "NH3", "gases_given_off_less_taken_up": {"H2(g)": 8.9, "NH3(g)": -6.0, "HCN(g)": 0.59, "N2(g)": 0.56}, "left_after_its_purge": {"N*": 5.4, "CCHCHCHC*": 1.7, "CCHCHC*": 1.6, "CN*": 0.18}}, {"dose": "H2", "gases_given_off_less_taken_up": {"H2(g)": -30, "CH4(g)": 14, "NH3(g)": 4.1, "C2H4(g)": 0.24, "HCN(g)": 0.19, "CpH(g)": 0.052, "CH2CHCHCH2(g)": 0.03}, "left_after_its_purge": {"N*": 1.3}}]}, "simulated_window_up_to_400_°C": {"rev-vdW-DF2": "175 and 300 to 400 °C", "r²SCAN+rVV10": "50 and 150 to 400 °C", "optB88-vdW": "325 to 400 °C", "RPBE": "50 to 75 °C", "agreement": "All have one, but no temperature is in all of them.", "rev-vdW-DF2, if every adsorbate crowds every other": "50 to 125 and 325 to 400 °C", "what the precursor's own deposition leaves of each window if its carbon can also become graphite with no barrier": {"rev-vdW-DF2": "175 and 300 to 400 °C", "r²SCAN+rVV10": "50 and 150 to 400 °C", "optB88-vdW": "325 to 400 °C", "RPBE": "50 to 75 °C"}, "caveat": "Within rev-vdW-DF2's window, a long dose of the precursor by itself favours solid C. It might go on decomposing on that solid, which the model can't show, so a real window may end far lower.", "solids_within_a_cycle": "At 350 °C rev-vdW-DF2 favours solid C after Rh(CH2CHCHCH2)Cp, by 0.97 eV an atom; and C after NH3, by 0.96 eV an atom. The model keeps such atoms on top, for another dose to remove, so a real film may be less pure, or that solid.", "self-limited growth, without the window's other conditions": {"rev-vdW-DF2": "125 and 175 to 400 °C", "r²SCAN+rVV10": "50 and 150 to 400 °C", "optB88-vdW": "150 to 400 °C", "RPBE": "50 to 75 and 325 to 400 °C"}}}